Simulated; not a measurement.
{"formula": "ScNi4B", "space_group": "P6/mmm", "property": "orbital make-up of the electronic states", "method": {"name": "r²SCAN, with Löwdin's projections of the states", "program": "our DFT code", "known_error": "In our tests on 61 crystals, our DFT code and VASP agreed within 0.05 eV on a centre and 1 point on a share nine times in ten, but another choice of orbitals often changes a share by 10 to 60% of itself, and typically moves a centre by 0.1 eV, or by 0.3 for an early metal's d and 0.7 for a metal's p."}, "notes": ["Our DFT code projects the states on free atoms' orbitals, made orthogonal by Löwdin's method, and our own script averages over energy, so counts and shares are approximate.", "A shell's centre is the mean energy of the middle 80% of its filled states, over all its element's atoms, and its marks are the means around their 10% and 90% points. Its count includes its share of the bonds, so a formally empty shell has one too.", "Energies are from the Fermi level, and states are counted down to −12 eV, or −17 for Sc 3d and B 2p. A shell may have gaps between its marks, so its centre is a mean and needn't be a level. Weight in a distant band can pull a mark far out, and the centre too.", "Densities of states are of both spins, and are converged to about 5%, except beside narrow peaks and in dips. Those at the Fermi level are averaged over about 0.1 eV, so beside a steep edge they take in its tail.", "The rest of the states lies in shells that aren't named, such as most elements' outer s, or in no orbital, as between the atoms. Most metals' empty p shells aren't projected on, so their neighbours' counts and shares take in part of that weight.", "The d shell of Sc is wide enough to take in part of the neighbours' states, so its weight in the filled states and at the Fermi level can be too high."], "structure": {"cell": {"a": 4.813, "c": 6.838}, "sites": [["Sc", "1a", 0, 0, 0], ["Sc", "1b", 0, 0, 0.5], ["Ni", "2c", "1/3", "2/3", 0], ["Ni", "6i", 0.5, 0, 0.2907], ["B", "2d", "1/3", "2/3", 0.5]], "relaxed_in": "r²SCAN", "starting_structure": "a calculated one from the Alexandria database"}, "values": {"filled_shells": {"Sc 3d": {"electrons_per_atom": 1.8, "centre_eV": -2.6, "lower_mark_eV": -5.7, "upper_mark_eV": -0.6}, "Ni 3d": {"electrons_per_atom": 8.8, "centre_eV": -2.25, "lower_mark_eV": -4.2, "upper_mark_eV": -0.7}, "B 2p": {"electrons_per_atom": 2.7, "centre_eV": -4.77, "lower_mark_eV": -7.2, "upper_mark_eV": -1.5}}, "states_at_the_fermi_level_per_eV_per_atom": 0.42, "mean_states_per_eV_per_atom_in_ranges_from_the_fermi_level": {"−1.5 to 0 eV": 1.34, "−0.3 to 0 eV": 0.44, "0 to 0.3 eV": 0.47, "0 to 1.5 eV": 0.62}, "shares_at_the_fermi_level_percent": {"Ni 3d": 60, "Sc 3d": 14, "B 2p": 10, "the rest": 16}, "states_at_the_fermi_level_per_eV_per_atom_of_its_element": {"Sc 3d": 0.35, "Ni 3d": 0.37, "B 2p": 0.24}}, "ground_state": {"method": "r²SCAN", "program": "our DFT code", "energy_above_hull_meV_per_atom": 18, "magnetic_order": "none"}, "notes_on_the_results": {"notes": ["Within 1.5 eV of the Fermi level the density of states, per eV and atom and averaged over about 0.1 eV, is highest (2.01) at −1.45 eV. Within 1.5 eV of the Fermi level it is lowest (0.40) at −0.05 eV."]}, "run_times": {"this_property": ["Our DFT code, r²SCAN single point with density of states (12 atoms, 405 k-points, 2,560-point k-mesh for the density of states): 17 s on 16 vCPUs (AMD EPYC)."]}}